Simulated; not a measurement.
{"formula": "Y3VO5(OH)3", "space_group": "P2_1/m", "property": "electronic permittivity and Born charges", "method": {"name": "HSE06 perturbation theory, with the ions held, on the structure from r²SCAN+U (U = 1 eV on V), in its magnetic order", "program": "dft", "known_error": "In our tests of HSE06 on 15 magnetic insulators, beside four in which it gave no value or didn't finish, the electronic permittivity was typically 6% from the measured one, and no crystal's mean error was much over 10%, except in two compounds of Eu, whose values were 20 and 51% too high, but no tested crystal was molecular or hydrogen-bonded."}, "notes": ["The indices and the reflectance, at normal incidence, hold well below the gap and above the vibrations, and the polarisability is by Clausius and Mossotti's relation. A single permittivity is a mean over directions, and the single index and the reflectance follow from the mean electronic permittivity. The principal indices are listed lowest first, and the birefringence is their spread.", "Tensors have x along a and y in the plane of a and b, and a Born tensor is that of the atom at its site's listed position, with a row for each direction of the field. An element's sites are numbered in the structure's order.", "The structure's stability wasn't tested in HSE06.", "The remaining notes are on the crystal's structure and ground state.", "r²SCAN+U can choose the wrong magnetic order, or give one to a crystal that really has none.", "A U can give moments to a compound with one d electron that really has none, as it does the metal SrVO₃, and VO₂, whose ions really pair."], "caution": "The crystal's structure or ground state is in some doubt; see the notes after the results.", "structure": {"cell": {"a": 5.538, "b": 10.292, "c": 5.908, "beta": 105.21}, "sites": [["Y", "2e", 0.229, 0.25, 0.2035], ["Y", "4f", 0.3145, 0.0394, 0.6949], ["V", "2e", 0.8125, 0.25, 0.5399], ["O", "2e", 0.4309, 0.25, 0.894], ["O", "2e", 0.9309, 0.25, 0.8361], ["O", "4f", 0.004, 0.6251, 0.5971], ["O", "4f", 0.2715, 0.02, 0.0639], ["O", "4f", 0.4589, 0.6303, 0.5395], ["H", "2e", 0.6104, 0.25, 0.9139], ["H", "4f", 0.1569, 0.5451, 0.0907]], "relaxed_in": "r²SCAN+U (U = 1 eV on V)", "starting_structure": "a calculated one from the Materials Project"}, "values": {"electronic_permittivity": 3.59, "refractive_index": 1.9, "principal_refractive_indices": [1.881, 1.896, 1.909], "birefringence": 0.027, "reflectance_below_the_gap": 0.096, "electronic_polarisability_Å3_per_formula_unit": 18.0, "electronic_permittivity_tensor": [[3.64, 0, 0.01], [0, 3.6, 0], [0.01, 0, 3.54]], "born_charges_e": [{"site": "Y1", "mean": 3.85, "tensor": [[3.86, 0, 0.01], [0, 3.29, 0], [0.06, 0, 4.41]]}, {"site": "Y2", "mean": 3.7, "tensor": [[3.59, -0.01, 0], [-0.04, 3.94, -0.07], [0.03, 0.08, 3.56]]}, {"site": "V", "mean": 3.49, "tensor": [[3.82, 0, 0], [0, 3.42, 0], [0.13, 0, 3.23]]}, {"site": "O1", "mean": -1.71, "tensor": [[-1.51, 0, 0.29], [0, -1.87, 0], [0.28, 0, -1.73]]}, {"site": "O2", "mean": -2.04, "tensor": [[-1.39, 0, -0.48], [0, -1.15, 0], [-0.42, 0, -3.58]]}, {"site": "O3", "mean": -2.23, "tensor": [[-2.59, -0.3, 0.15], [-0.29, -2.4, 0.07], [0.22, 0.11, -1.69]]}, {"site": "O4", "mean": -1.7, "tensor": [[-1.58, 0.17, 0], [0.14, -1.5, -0.02], [-0.04, 0.13, -2.0]]}, {"site": "O5", "mean": -2.26, "tensor": [[-2.61, 0.48, -0.03], [0.49, -2.55, 0.07], [-0.11, 0.13, -1.63]]}, {"site": "H1", "mean": 0.47, "tensor": [[0.66, 0, -0.11], [0, 0.37, 0], [-0.27, 0, 0.38]]}, {"site": "H2", "mean": 0.45, "tensor": [[0.47, 0, 0.03], [-0.03, 0.48, 0.04], [0.02, 0.15, 0.4]]}]}, "ground_state": {"method": "r²SCAN+U", "program": "dft", "energy_above_hull_meV_per_atom": 0, "magnetic_order": "ferromagnetic", "kind_of_order_is_decided_in_this_method": false}, "notes_on_the_results": {"notes": ["The remaining notes are on the crystal's structure and ground state.", "The magnetic order is undecided, since the lowest states are too close to rank with confidence.", "The gap depends on the order: in r²SCAN+U and on the same k-points, another state, with opposed spins and no net moment, has a gap that is 0.07 eV wider."]}, "run_times": {"this_property": ["HSE06 single point (30 atoms, 12 k-points, spin-polarised): 3.9 min on 16 vCPUs (AMD EPYC).", "HSE06 DFPT permittivity and Born charges with their ground state (30 atoms, 12 k-points, further k-points of its own for the field's response, spin-polarised): 4.0 min on 32 vCPUs (AMD EPYC).", "Together these used 3.2 vCPU-hours."]}}